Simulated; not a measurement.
{"formula": "Ca2Sb", "space_group": "I4/mmm", "property": "point defect", "of": {"defect": "Sb vacancy"}, "method": {"name": "r²SCAN+rVV10 supercell at one k-point, searched from several starting structures in PBEsol, corrected for its size, and set against HSE06's band edges", "program": "VASP 6.6.1, with our DFT code for the band edges and the permittivity, and pydefect 0.10.1 for the correction", "known_error": "This sort of defect wasn't checked systematically, but donors' levels deeper than 0.1 eV were 0.4 eV from measured ones on average, and anion vacancies' 0.6 eV; formation energies were 0.5 eV off for Schottky and Frenkel pairs, nearly all in halides, and a like calculation of neutral oxygen vacancies was 0.8 eV off; those tests had no host whose gap r²SCAN closes."}, "caution": "Some of these results are doubtful; see the notes after them.", "values": {"host_band_gap_eV": 0.43, "stable_charges": [1, 0], "further_charges_may_be_stable": true, "transition_levels": [{"charges": "+1/0", "above_valence_band_eV": null, "below_conduction_band_eV": null}], "formation_energy_with_fermi_level_at_valence_band_top_eV": {"+1": 0.57, "0": null}, "formation_energy_with_fermi_level_in_mid_gap_eV": 0.78, "growth_for_these_energies": {"favours_the_defect": "most", "chemical_potentials_from_elements_at_0_K_eV": {"Sb": -3.2}, "in_equilibrium_with": ["elemental Ca"]}, "opposite_growth": {"chemical_potentials_from_elements_at_0_K_eV": {"Sb": -3.14}, "in_equilibrium_with": ["solid Ca₅Sb₃ from the Materials Project"], "adds_to_formation_energy_eV": 0.05}}, "structure": {"cell": {"a": 4.74, "c": 16.645}, "sites": [["Ca", "4c", 0, 0.5, 0], ["Ca", "4e", 0, 0, 0.1752], ["Sb", "4e", 0, 0, 0.3644]], "relaxed_in": "r²SCAN+rVV10", "starting_structure": "a calculated one from the Materials Project"}, "ground_state": {"method": "r²SCAN+rVV10", "program": "our DFT code", "energy_above_hull_meV_per_atom": 0, "magnetic_order": "none"}, "notes_on_the_results": {"notes": ["Charges from +3 to −1 were calculated, in a supercell of 48 atoms whose images lie 9.5 Å apart. There, at one mean-value k-point, away from Γ, VASP relaxed ten defect structures with PBEsol, and then, with r²SCAN+rVV10, the best at each charge that the defect held. A relaxation stops, often at its first step in the second functional, once it is predicted to gain under 4 meV more in the first or 8 meV in the second, and that gain is counted. One that runs out of steps may have up to 50 meV left. The size correction (after Kumagai and Oba) uses a static permittivity of 17 to 20 by axis, from our DFT code's perturbation theory with r²SCAN. That functional gives this crystal a direct gap of only 0.19 eV, so the permittivity is a rough one, from a coarse k-mesh that avoids the points of high symmetry.", "Aligned by the mean electrostatic potential, HSE06's valence-band top lies 0.19 eV below r²SCAN+rVV10's, and its conduction-band bottom 0.17 eV above r²SCAN+rVV10's, whose gap is 0.08 eV with the supercell's settings. Spin–orbit coupling is left out, and may narrow that gap by up to a few tenths of an eV. Unless it is said below, a deep level stays put while those edges move, so its depth changes by that edge's shift.", "The level (+1/0) isn't settled: at a charge of 0, not every starting structure settled in the search for a distortion that traps its electron. It isn't known whether the defect can turn negative.", "At a charge of +1, its 9 nearest Ca (at first 3.15 to 3.42 Å away) move about 0.05 Å outwards.", "These further numbers aren't settled. A state at a charge of 0 isn't counted, since a carrier might trap itself more deeply. If it is counted, then by r²SCAN+rVV10's own states, at +1, 0 and −1, (+1/0) lies 0.01 eV below the conduction-band bottom.", "These numbers aren't settled, and are only for information. With the Fermi level at the valence-band top, the formation energy came out at 0.97 eV or less at a charge of 0. A bound isn't a run's energy, but that of the next charge with a weakly bound carrier added.", "With the Fermi level at the valence-band top, the formation energy is 1.97 eV at a charge of −1. By these runs that charge is never stable, and in a larger cell the defect may not keep it.", "The remaining notes are on the crystal's structure and ground state.", "In r²SCAN+rVV10, a gap as narrow as this crystal's is often half the real one, or less."]}, "run_times": {"this_property": ["Our DFT code, r²SCAN single point, 2 runs (6 atoms): 4 s (75 k-points) and 7 s (243 k-points) on 4 vCPUs (AMD EPYC).", "Our DFT code, r²SCAN single point with band energies, 2 runs (6 atoms, 147 k-points): 8 s (bands at 10 k-points) and 9 s (bands at 67 k-points) on 4 vCPUs (AMD EPYC).", "Our DFT code, HSE06 single point with band energies, 2 runs (6 atoms, 72 k-points): 44 s (bands at 2 k-points) and 61 s (bands at 3 k-points) on 16 vCPUs (Intel Xeon).", "Our DFT code, r²SCAN single point with band energies (6 atoms, 147 k-points, bands at 4 k-points): 11 s on 4 vCPUs (Intel Xeon).", "Our DFT code, r²SCAN DFPT permittivity and Born charges with their ground state (6 atoms, 75 k-points): 7.8 min on 4 vCPUs (Intel Xeon).", "Our DFT code, r²SCAN DFPT Γ-point phonons with their ground state (6 atoms, 75 k-points): 21 min on 4 vCPUs (Intel Xeon).", "pydefect, finite-size charge corrections, 10 runs: 2 to 3 s each on 4 vCPUs, summing to 23 s.", "Its runs, timed or not, include those on the perfect crystal, and any on an element, but not those behind its hull of competing phases."]}}